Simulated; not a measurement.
{"formula": "USn2S5", "space_group": "C2/c", "property": "orbital make-up of the electronic states", "method": {"name": "r²SCAN+rVV10, with Löwdin's projections of the states", "program": "our DFT code", "known_error": "In our tests on 61 crystals, our DFT code and VASP agreed within 0.05 eV on a centre and 1 point on a share nine times in ten, but another choice of orbitals often changes a share by 10 to 60% of itself, and typically moves a centre by 0.1 eV, or by 0.3 for an early metal's d and 0.7 for a metal's p."}, "notes": ["Our DFT code projects the states on free atoms' orbitals, made orthogonal by Löwdin's method, and our own script averages over energy, so counts and shares are approximate.", "A shell's centre is the mean energy of the middle 80% of its filled states, over all its element's atoms, and its marks are the means around their 10% and 90% points. Its count includes its share of the bonds, so a formally empty shell has one too.", "Energies are from the valence-band top, and states are counted down to −12 eV, or −17 for U 6d, Sn 5s, Sn 5p and S 3p. A shell may have gaps between its marks, so its centre is a mean and needn't be a level. Weight in a distant band can pull a mark far out, and the centre too.", "In reality the 5f states of U are much changed by spin–orbit coupling and by correlation, which are left out, so their figures are only a rough guide.", "The shares of the highest filled and the lowest empty state are means over any states that are degenerate with them. Those within 0.3 eV can differ, since a flatter band nearby can outweigh that state.", "The rest of the states lies in shells that aren't named, such as most elements' outer s, or in no orbital, as between the atoms. Most metals' empty p shells aren't projected on, so their neighbours' counts and shares take in part of that weight.", "The d shell of U is wide enough to take in part of the neighbours' states, so its weight in the filled states can be too high.", "These states are calculated without spin–orbit coupling, which would split Sn 5p.", "The remaining notes are on the crystal's structure and ground state.", "The ground state's two gaps alone don't show whether spin–orbit coupling has inverted the bands.", "With spin–orbit coupling a gap in r²SCAN+rVV10 is usually too narrow, unless the bands are inverted, so it needn't be nearer the real one than the gap without."], "caution": "The crystal's structure or ground state is in some doubt; see the notes after the results.", "structure": {"cell": {"a": 13.204, "b": 6.998, "c": 9.756, "beta": 112.79}, "sites": [["U", "4a", 0, 0, 0], ["Sn", "8f", 0.1213, 0.493, 0.2137], ["S", "4e", 0, 0.8535, 0.25], ["S", "8f", 0.0916, 0.3058, 0.4676], ["S", "8f", 0.1836, 0.1676, 0.1313]], "relaxed_in": "r²SCAN+rVV10", "starting_structure": "a calculated one from the Alexandria database"}, "values": {"filled_shells": {"U 6d": {"electrons_per_atom": 2.8, "centre_eV": null, "lower_mark_eV": null, "upper_mark_eV": -1.3}, "U 5f": {"electrons_per_atom": 2.7, "centre_eV": -1.6, "lower_mark_eV": -3.1, "upper_mark_eV": -0.3}, "Sn 5s": {"electrons_per_atom": 1.8, "centre_eV": -5.27, "lower_mark_eV": -9.7, "upper_mark_eV": -0.5}, "Sn 5p": {"electrons_per_atom": 1.6, "centre_eV": null, "lower_mark_eV": null, "upper_mark_eV": -2.0}, "S 3p": {"electrons_per_atom": 4.4, "centre_eV": -2.76, "lower_mark_eV": -5.0, "upper_mark_eV": -1.2}}, "shares_within_0.3_eV_of_the_valence_band_top_percent": {"U 5f": 34, "S 3p": 32, "Sn 5s": 23, "U 6d": 4, "Sn 5p": 3, "the rest": 3}, "shares_within_0.3_eV_of_the_conduction_band_bottom_percent": {"U 5f": 93, "S 3p": 3, "Sn 5p": 2, "the rest": 1}, "shares_of_the_highest_filled_state_percent": {"S 3p": 35, "U 5f": 32, "Sn 5s": 23, "U 6d": 5, "Sn 5p": 3, "the rest": 2}, "shares_of_the_lowest_empty_state_percent": {"U 5f": 96, "S 3p": 1, "Sn 5p": 1, "the rest": 1}}, "ground_state": {"method": "r²SCAN+rVV10", "program": "our DFT code", "energy_above_hull_meV_per_atom": 183, "magnetic_order": "none"}, "notes_on_the_results": {"notes": ["Part of U 6d lies far down, among the s bands, which pull its lower mark down to −12.8 eV, and can pull its centre too, which comes out at −5.14 eV, so neither is given as a value.", "Part of Sn 5p lies far down, among the s bands, which pull its lower mark down to −12.6 eV, and can pull its centre too, which comes out at −4.93 eV, so neither is given as a value.", "The remaining notes are on the crystal's structure and ground state.", "In r²SCAN+rVV10, a gap as narrow as this crystal's is often half the real one, or less."]}, "run_times": {"this_property": ["Our DFT code, r²SCAN+rVV10 single point with density of states (16 atoms, 100 k-points, 567-point k-mesh for the density of states): 79 s on 16 vCPUs (Intel Xeon)."]}}